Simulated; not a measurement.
{"series": "Exchange of hydroxide, oxide or water for C₆H₆O₃, to give M(IV) with 1 × maltolate, at a net charge of +2", "what_changes": "the element M", "about": "These values are gathered from the members' own records, and the series may have further members that aren't given here. A pair of members is compared in the methods that have both. The methods disagree on it if two put it in opposite orders, each by more than any stated margin, and it's otherwise too close to tell if one is within that margin. Signs are counted likewise. A percentage is null where the mean size is within the margin. Agreement between methods doesn't show that they're right.", "quantities": [{"quantity": "log₁₀ K of exchange, with 12 outer waters", "methods_and_checks": ["Single points in def2-TZVPD and SMD water, with any CCSD(T) in a local approximation (DLPNO) and near its basis limit, on B3LYP-D4's structures and vibrations of the lowest forms that a learned potential proposed, at 25 °C. Any CCSD(T) has ωB97M-V's outer waters. All methods share their arrangements, which scatter by about 6 kJ/mol a solute, so small differences between members may be chance. We found too few measured constants of this sort to check it. As a rough guide, this is the check of our binding constants. Against 553 binding constants that were measured, or follow from measured constants, ωB97M-V's values with 12 outer waters were 2.5 powers of ten off on average (50% of their mean size), with a mean error of +1.8.", {"for": ["Ti"], "about": "The local approximation can err more for a metal's oxo ions than for other species. On seven such reactions it was within 0.04 eV of canonical CCSD(T) for four, and off by 1.0, 2.2 and 2.3 powers of ten for the rest, the last being for HMnO₄'s pKa with no outer waters, which it puts at −2.0 against the canonical −4.3 (about 50% off)."}], "members": [{"member": "Ti", "note": "[TiO(H₂O)₅]²⁺ + C₆H₆O₃ ⇌ [Ti(C₆H₅O₃)(OH)(H₂O)₃]²⁺ + 2 H₂O.", "ωB97M-V": 5.8, "PBE0-D3(BJ)": 8.2, "r²SCAN-D4": 9.5}, {"member": "Zr", "note": "[Zr(OH)₂(H₂O)₆]²⁺ + C₆H₆O₃ ⇌ [Zr(C₆H₅O₃)(OH)(H₂O)₄]²⁺ + 3 H₂O.", "ωB97M-V": 6.7, "PBE0-D3(BJ)": 11.5, "r²SCAN-D4": 8.4}, {"member": "Hf", "note": "[Hf(OH)₂(H₂O)₆]²⁺ + C₆H₆O₃ ⇌ [Hf(C₆H₅O₃)(OH)(H₂O)₄]²⁺ + 3 H₂O.", "ωB97M-V": 10.4, "PBE0-D3(BJ)": 14.0, "r²SCAN-D4": 11.2}]}, {"quantity": "log₁₀ K of exchange, with no outer waters", "methods_and_checks": ["Single points in def2-TZVPD and SMD water, with any CCSD(T) in a local approximation (DLPNO) and near its basis limit, on B3LYP-D4's structures and vibrations of the lowest forms that a learned potential proposed, at 25 °C. Each species' form was chosen by ωB97M-V, allowing for outer waters, and so needn't be its lowest without them, or in another method. We found too few measured constants of this sort to check it. As a rough guide, this is the check of our binding constants. Against 553 binding constants that were measured, or follow from measured constants, ωB97M-V's values with no outer waters were 9.3 powers of ten off on average (185% of their mean size), with a mean error of +9.3.", {"for": ["Ti"], "about": "The local approximation can err more for a metal's oxo ions than for other species. On seven such reactions it was within 0.04 eV of canonical CCSD(T) for four, and off by 1.0, 2.2 and 2.3 powers of ten for the rest, the last being for HMnO₄'s pKa with no outer waters, which it puts at −2.0 against the canonical −4.3 (about 50% off)."}], "members": [{"member": "Ti", "note": "[TiO(H₂O)₅]²⁺ + C₆H₆O₃ ⇌ [Ti(C₆H₅O₃)(OH)(H₂O)₃]²⁺ + 2 H₂O.", "ωB97M-V": 3.2, "PBE0-D3(BJ)": 5.0, "r²SCAN-D4": 6.4, "LC-ωPBE-D3(BJ)": 2.5}, {"member": "Zr", "note": "[Zr(OH)₂(H₂O)₆]²⁺ + C₆H₆O₃ ⇌ [Zr(C₆H₅O₃)(OH)(H₂O)₄]²⁺ + 3 H₂O.", "ωB97M-V": 11.3, "PBE0-D3(BJ)": 12.9, "r²SCAN-D4": 11.1, "LC-ωPBE-D3(BJ)": 12.8}, {"member": "Hf", "note": "[Hf(OH)₂(H₂O)₆]²⁺ + C₆H₆O₃ ⇌ [Hf(C₆H₅O₃)(OH)(H₂O)₄]²⁺ + 3 H₂O.", "ωB97M-V": 11.7, "PBE0-D3(BJ)": 13.2, "r²SCAN-D4": 11.3, "LC-ωPBE-D3(BJ)": 13.1}]}, {"quantity": "the product's shortest bond from the centre to that ligand, in Å", "methods_and_checks": ["B3LYP-D4 in C-PCM water, with no outer waters. Each species' form was chosen by ωB97M-V, allowing for outer waters, and so needn't be its lowest without them, or in another method."], "members": [{"member": "Ti", "note": "In [Ti(C₆H₅O₃)(OH)(H₂O)₃]²⁺.", "B3LYP-D4": 1.876}, {"member": "Zr", "note": "In [Zr(C₆H₅O₃)(OH)(H₂O)₄]²⁺.", "B3LYP-D4": 2.101}, {"member": "Hf", "note": "In [Hf(C₆H₅O₃)(OH)(H₂O)₄]²⁺.", "B3LYP-D4": 2.109}]}]}